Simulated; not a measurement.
{"formula": "Y2MgS4", "space_group": "Fd-3m", "property": "doping limits", "method": {"name": "r²SCAN supercells of the charged native defects, at one k-point, corrected for their size, and set against HSE06's band edges", "program": "VASP 6.6.1, with our DFT code for the band edges and the permittivity, and pydefect 0.10.1 for the correction", "known_error": "Where two crystals' limits differed by 0.75 eV or more, the one with the lower value had reached the higher measured carrier density in 26 of 26 p-type pairs, mostly against three oxides, and 36 of 47 n-type ones, and in wide gaps the limits can be too hopeful by 0.7 eV or more."}, "notes": ["The limits are from vacancies of Y, Mg and S; interstitial Y, Mg and S; the antisites S on Y, S on Mg, Y on S, Y on Mg, Mg on S and Mg on Y. Net charges are in brackets, with any spin. With its electrons paired, each is taken at its usual charges, or, if it has none, at growing charges of both signs, up to one that is too great for it, and beyond 4 only as far as its ions' full charges lead. Unpaired electrons are tried where one of those states has a level for them. A listed state needn't be the defect's stable one anywhere in the gap, and at a high charge may include carriers that the host traps beside it. The supercell has 56 atoms, and its images lie 11.1 Å apart. There, at one mean-value k-point, away from Γ, VASP relaxed 67 defect structures with PBEsol, and then, with r²SCAN, each defect's best at each charge that it held. A relaxation stops, often at its first step in the second functional, once it is predicted to gain under 4 meV more in the first or 8 meV in the second, and that gain is counted. One that runs out of steps may have up to 50 meV left. The size correction (after Kumagai and Oba) uses a static permittivity of 11.8.", "A limit is the Fermi level at which the first of these native defects costs nothing, and says nothing of whether a dopant dissolves or is shallow.", "The remaining notes are on the crystal's structure and ground state.", "The gap in r²SCAN is typically 20 to 30% too narrow, by our tests."], "structure": {"origin_choice": 2, "cell": {"a": 11.141}, "sites": [["Y", "16c", 0, 0, 0], ["Mg", "8b", 0.375, 0.375, 0.375], ["S", "32e", 0.2456, 0.2456, 0.2456]], "relaxed_in": "r²SCAN", "starting_structure": "a calculated one from the Materials Project"}, "values": {"host_band_gap_eV": 2.78, "p_type_limit_above_valence_band_eV": 0.76, "n_type_limit_below_conduction_band_eV": -0.68, "growth_for_these_limits": "the best for each doping"}, "ground_state": {"method": "r²SCAN", "program": "our DFT code", "energy_above_hull_meV_per_atom": 11, "magnetic_order": "none"}, "notes_on_the_results": {"notes": ["Aligned by the mean electrostatic potential, HSE06's valence-band top lies 0.40 eV below r²SCAN's, and its conduction-band bottom 0.10 eV above r²SCAN's, whose gap is 2.28 eV with the supercell's settings. The chemical potentials are bounded by the crystal's competing phases, calculated in our DFT code with r²SCAN at 0 K. Any lower form of its own formula is ignored. These energies put the crystal 11 meV per atom above its competing phases of other formulas, which is within the functional's error, so it is taken as level with them, which narrows the chemical potentials' range or fixes them.", "p-type limit: 0.76 eV, counted from the valence-band top into the gap. With the Fermi level there, Y on Mg (+) costs nothing. This is with chemical potentials, counted from the elements at 0 K, of −6.02 eV for Y, −3.35 eV for Mg and 0.00 eV for S, in equilibrium with elemental S, solid MgS from the Materials Project and solid Y₂S₃ (structure by analogy). The limit depends on how stable solid Y₂S₃ really is, for which only a predicted structure was used.", "In that growth, with the Fermi level at the valence-band top, the formation energies, in the order in which the donors would pin it, are −0.76 eV for Y on Mg (+), −0.87 eV for interstitial Mg (2+), −0.99 eV for interstitial Y (3+), −0.17 eV for Mg on S (4+), 0.06 eV for the S vacancy (2+), 0.17 eV for Y on S (5+), 1.14 eV for Y on S (4+, spin 1/2), 0.78 eV for S on Mg (2+), 0.82 eV for interstitial Y (2+, spin 1/2), 1.61 eV for Mg on S (3+, spin 1/2), 3.01 eV for Y on S (3+), 1.24 eV for S on Mg (+, spin 1/2), 1.58 eV for S on Y (+), 3.18 eV for Mg on S (2+), 1.74 eV for interstitial Mg (+, spin 1/2), 5.61 eV for Y on S (2+, spin 1/2) and 8.04 eV for Y on S (+). Y on Mg (+) has 4 S at 2.62 Å, where Mg had 4 S at 2.50 Å.", "n-type limit: −0.68 eV, counted from the conduction-band bottom into the gap, and so inside the band. Only with the Fermi level there would Mg on Y (−) cost nothing. This is with chemical potentials, counted from the elements at 0 K, of −1.98 eV for Y, −0.66 eV for Mg and −2.69 eV for S, in equilibrium with solid MgS from the Materials Project, solid Y₂S₃ (structure by analogy) and solid Y₃S₄ (structure by analogy). The limit depends on how stable solid Y₂S₃ and solid Y₃S₄ really are, for which only a predicted structure was used.", "In that growth, with the Fermi level at the conduction-band bottom, the formation energies, in the order in which the acceptors would pin it, are 0.68 eV for Mg on Y (−), 1.51 eV for the Mg vacancy (2−), 3.54 eV for the Y vacancy (3−), 7.33 eV for S on Y (5−), 7.47 eV for S on Y (4−, spin 1/2), 3.80 eV for interstitial S (2−), 6.69 eV for S on Y (3−), 4.92 eV for the Y vacancy (2−, spin 1/2), 5.43 eV for S on Mg (2−), 7.51 eV for S on Y (2−, spin 1/2), 3.96 eV for the Mg vacancy (−, spin 1/2), 4.21 eV for interstitial S (−, spin 1/2), 6.42 eV for S on Mg (−, spin 1/2) and 8.21 eV for S on Y (−). Where a defect costs more at a greater charge, by these energies it never takes that charge with the Fermi level in the gap. Mg on Y (−) has 6 S at 2.68 Å, where Y had 6 S at 2.74 Å.", "HSE06 often falls short in a gap this wide. DD-RSH-CAM, a hybrid whose exact exchange follows the crystal's screening in r²SCAN, puts the band edges 3.5 eV apart, by our DFT code and without spin–orbit coupling. With its edges in place of HSE06's, the same defects would give a p-type limit of 1.12 eV and an n-type limit of −0.37 eV. In our tests on four oxides and nitrides, published n-type limits lay within about 0.2 eV of DD-RSH-CAM's, and three p-type ones between the two hybrids'.", "S on Y (3+), S on Y (2+), S on Mg (4+) and S on Mg (3+) are left out, since each doesn't hold that charge here, and takes electrons from the valence band or from distant atoms. The S vacancy (2−), the S vacancy (−), S on Mg (4−), S on Mg (3−), Y on S (−), Mg on S (2−) and Mg on S (−) are left out, since each doesn't hold that charge here, and gives electrons to the conduction band or to distant atoms. Whether a defect holds a charge was tested only in PBEsol or r²SCAN, so a state that is left out might be held with the Fermi level between r²SCAN's band edge and HSE06's. The n-type limit lies beyond r²SCAN's own band edge, so such a state could pin the Fermi level sooner. A hole or an electron in a wide orbital that is made of a band's own states is taken to move with that band's edge from r²SCAN to HSE06. The formation energies above include that change, which is 0.10 eV for interstitial Mg (+, spin 1/2), 0.21 eV for Y on S (+), 0.21 eV for Y on S (2+, spin 1/2) and 0.40 eV for the Mg vacancy (−, spin 1/2)."]}, "run_times": {"this_property": ["Our DFT code, r²SCAN single point (14 atoms, 3×3×3 k-mesh): 5 s on 4 vCPUs (Intel Xeon).", "Our DFT code, HSE06 single point (14 atoms, 3×3×3 k-mesh): 12 s on 16 vCPUs (AMD EPYC).", "Our DFT code, r²SCAN single point with band energies (14 atoms, 4×4×4 k-mesh, bands at 4 k-points): 7 s on 4 vCPUs (Intel Xeon).", "Our DFT code, r²SCAN DFPT Γ-point phonons, permittivity and Born charges with their ground state (14 atoms, 4×4×4 k-mesh, further k-points of its own for the field's response): 35 s on 16 vCPUs (AMD EPYC).", "pydefect, finite-size charge corrections, 101 runs: 2 to 4 s each on 4 vCPUs, summing to 4.4 min.", "Our DFT code, r²SCAN DFPT permittivity and Born charges with their ground state (14 atoms, 4×4×4 k-mesh, further k-points of its own for the field's response): 12 s on 16 vCPUs (AMD EPYC).", "Our DFT code, RPA@r²SCAN dielectric matrix at one q-point with its ground state (14 atoms, 1 k-point, 1,442 empty bands, 150 eV screening cutoff): 22 s on 16 vCPUs (Intel Xeon).", "Our DFT code, DD-RSH-CAM single point (14 atoms, 3×3×3 k-mesh): 25 s on 16 vCPUs (Intel Xeon).", "Its runs, timed or not, include those on the perfect crystal, and any on an element, but not those behind its hull of competing phases."]}}